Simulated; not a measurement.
{"formula": "Li2TaO3", "space_group": "Immm", "property": "electric field gradients and quadrupole couplings", "method": {"name": "r²SCAN", "program": "dft", "known_error": "In our tests on 74 crystals, 83 quadrupole couplings of various elements lay typically 10% from the measured ones, and within 25% four times in five, though small ones can be far off."}, "notes": ["The gradients are for atoms at rest. Vzz is the tensor's principal value of largest size. A coupling is the size of eQVzz/h, for the isotope's tabulated quadrupole moment Q (Stone, IAEA, INDC(NDS)-0833, 2021). A site's number counts its element's sites in the structure's order.", "Spin–orbit coupling is left out, which can move the gradients at and beside Ta. In our tests it moved some heavy elements' by next to nothing, and Bi's in Bi₂Se₃ by over half."], "caution": "Some of these results are doubtful; see the notes after them.", "structure": {"cell": {"a": 2.863, "b": 3.998, "c": 9.543}, "sites": [["Li", "4i", 0, 0, 0.3101], ["Ta", "2a", 0, 0, 0], ["O", "2d", 0.5, 0, 0.5], ["O", "4j", 0.5, 0, 0.1607]], "relaxed_in": "r²SCAN", "starting_structure": "a calculated one from the Alexandria database"}, "values": {"sites": {"Li": {"Vzz_1e21_V_per_m2": -0.1, "asymmetry": 0.03, "Vzz_axis": "along b (towards a neighbouring O)", "isotope": "7Li", "quadrupole_coupling_size_MHz": 0.101, "highest_NQR_line_MHz": 0.05}, "Ta": {"Vzz_1e21_V_per_m2": 5.02, "asymmetry": 0.18, "isotope": "181Ta", "quadrupole_coupling_size_MHz": 385, "highest_NQR_line_MHz": 82.2}, "O1": {"Vzz_1e21_V_per_m2": -1.39, "asymmetry": 0.09, "isotope": "17O", "quadrupole_coupling_size_MHz": 0.862, "highest_NQR_line_MHz": 0.258}, "O2": {"Vzz_1e21_V_per_m2": -1.31, "asymmetry": 0.55, "isotope": "17O", "quadrupole_coupling_size_MHz": 0.813, "highest_NQR_line_MHz": 0.232}}}, "ground_state": {"method": "r²SCAN", "program": "dft", "energy_above_hull_meV_per_atom": 100, "magnetic_order": "none"}, "notes_on_the_results": {"notes": ["At Ta, O1 and O2, a coarser mesh of k-points may change the gradient by up to a quarter, or by 0.04 × 10²¹ V/m² where it is small."]}, "run_times": {"this_property": ["r²SCAN single point with electric field gradients, 2 runs (6 atoms): 5 s (3,888 k-points) and 9 s (8,232 k-points) on 16 vCPUs (AMD EPYC)."]}}